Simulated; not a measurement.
{"formula": "NaNiO2", "space_group": "C2/m", "property": "phonon spectrum", "method": {"name": "harmonic phonons by finite displacements in r²SCAN+U", "program": "The DFT code for the forces and phonopy 4.13 for the interpolation, with our own scripts for the force constants and sums", "known_error": "In our tests of r²SCAN on magnetic insulators, mostly with a U, the highest optical frequency at Γ, without any longitudinal shift, was typically 1% from the measured one and at worst 35% (17 crystals), and the entropy, which lacks the spins' part, up to 22% too low (4)."}, "notes": ["The force constants are from frozen waves at 14 distinct wavevectors, on a superlattice that is at least 10 Å across.", "The LO–TO splitting is from Born charges and ε∞ found by perturbation theory with PBEsol+U, on the crystal as relaxed in PBEsol+U, with a U of 6.2 eV on Ni, so the longitudinal modes and the highest frequency are less sure than the rest.", "The optical frequencies at Γ are without the shift of the longitudinal modes.", "The sums over the modes are given whether or not the crystal survives to each temperature, and leave out anharmonicity, thermal expansion and the spins' part.", "An instability between the calculated wavevectors could be missed, as could a weak one to a uniform strain.", "The Debye temperature is that of a Debye spectrum with the same mean frequency, and can lie far from the usual one, which rests on the sound waves.", "The dispersion's lines are in the reciprocal axes of the conventional cell, and run from Γ up to the wave that doubles the primitive cell. A point with * is interpolated, which is least sure for the lowest branches, and can make a real mode imaginary. At ζ = 0 the longitudinal modes have their shift for that direction.", "Wavevectors q are in the reciprocal axes of the conventional cell.", "The remaining notes are on the crystal's structure and ground state.", "In our tests on oxides, the gap in r²SCAN with a U missed measured ones by 0.5 eV on average, and was about as often too wide as too narrow.", "r²SCAN+U can choose the wrong magnetic order, or give one to a crystal that really has none."], "values": {"has_imaginary_modes": false, "highest_frequency_cm-1": 650, "optical_frequencies_at_gamma_cm-1": [197, 197, 301, 344, 353, 423, 551, 576, 613], "highest_longitudinal_frequency_at_gamma_cm-1": 648, "frequencies_at_zone_boundary_cm-1": {"q = (0, 0, 1/2)": [93, 93, 161, 166, 166, 287, 360, 360, 425, 551, 586, 649], "q = (1, 0, 0)": [173, 189, 191, 225, 278, 315, 317, 396, 462, 560, 579, 608], "q = (1, 0, 1/2)": [182, 199, 208, 242, 254, 296, 345, 408, 455, 555, 578, 606], "q = (1/2, 1/2, 0)": [188, 214, 238, 292, 296, 341, 379, 388, 423, 549, 554, 557], "q = (1/2, 1/2, 1/2)": [196, 207, 232, 280, 310, 324, 384, 393, 408, 543, 559, 569]}, "dispersion_cm-1": {"(ζ, 0, 0)": {"ζ = 0": [0, 0, 0, 197, 197, 304, 344, 423, 423, 551, 576, 636], "ζ = 1/4*": [63, 74, 107, 192, 210, 290, 355, 422, 424, 550, 574, 637], "ζ = 1/2": [130, 145, 182, 188, 242, 273, 341, 417, 445, 551, 568, 636], "ζ = 3/4*": [175, 177, 199, 202, 273, 293, 319, 405, 461, 556, 569, 624], "ζ = 1": [173, 189, 191, 225, 278, 315, 317, 396, 462, 560, 579, 608]}, "(0, ζ, 0)": {"ζ = 0": [0, 0, 0, 197, 201, 301, 344, 353, 423, 576, 613, 643], "ζ = 1/4*": [110, 143, 199, 221, 261, 274, 321, 372, 485, 545, 558, 639], "ζ = 1/2": [197, 215, 241, 282, 291, 342, 377, 396, 410, 544, 546, 571], "ζ = 3/4*": [187, 223, 240, 262, 283, 307, 350, 417, 462, 545, 560, 578], "ζ = 1": [173, 189, 191, 225, 278, 315, 317, 396, 462, 560, 579, 608]}, "(0, 0, ζ)": {"ζ = 0": [0, 0, 0, 197, 197, 338, 344, 372, 423, 551, 576, 640], "ζ = 1/8*": [30, 31, 53, 193, 194, 332, 347, 370, 423, 551, 577, 641], "ζ = 1/4*": [59, 59, 103, 184, 184, 317, 352, 367, 424, 551, 581, 645], "ζ = 3/8*": [83, 83, 143, 172, 172, 297, 357, 364, 425, 551, 585, 648], "ζ = 1/2": [93, 93, 161, 166, 166, 287, 360, 360, 425, 551, 586, 649]}}, "density_of_states": {"bin_width_cm-1": 40, "percent_of_modes": [0, 1, 2, 4, 11, 12, 10, 8, 8, 8, 5, 5, 1, 11, 10, 4, 0]}, "mean_frequency_cm-1": 356, "mean_frequency_by_element_cm-1": {"Na": 241, "Ni": 295, "O": 444}, "debye_temperature_of_the_mean_frequency_K": 683, "widest_gap_cm-1": 0, "zero_point_energy_meV_per_atom": 66.2, "vibrational_free_energy_meV_per_atom": {"50 K": 66, "100 K": 65, "200 K": 59, "298 K": 45, "600 K": -35, "1000 K": -196}, "vibrational_entropy_J_per_K_mol_atoms": {"50 K": 0.4, "100 K": 2.9, "200 K": 10.3, "298 K": 17.2, "600 K": 32.3, "1000 K": 44.5}, "isochoric_heat_capacity_J_per_K_mol_atoms": {"50 K": 1.3, "100 K": 6.5, "200 K": 15.0, "298 K": 19.3, "600 K": 23.3, "1000 K": 24.3}, "isochoric_specific_heat_at_298_K_J_per_g_K": 0.679, "mean_on_site_force_constant_N_per_m": {"Na": 83, "Ni": 376, "O": 202}, "rms_displacement_along_one_axis_at_298_K_Å": {"Na": 0.086, "Ni": 0.058, "O": 0.071}, "rms_displacement_along_one_axis_at_0_K_Å": {"Na": 0.057, "Ni": 0.035, "O": 0.052}, "rms_displacement_by_axis_at_298_K_Å": {"Na": {"a": 0.089, "b": 0.086, "c": 0.086}, "Ni": {"a": 0.062, "b": 0.051, "c": 0.065}, "O": {"a": 0.075, "b": 0.066, "c": 0.075}}}, "structure": {"cell": {"a": 5.338, "b": 2.831, "c": 5.572, "beta": 110.92}, "sites": [["Na", "2a", 0, 0, 0], ["Ni", "2d", 0, 0.5, 0.5], ["O", "4i", 0.2136, 0, 0.6975]], "relaxed_in": "r²SCAN+U (U = 2.4 eV on Ni)", "starting_structure": "a measured one from the Crystallography Open Database"}, "ground_state": {"method": "r²SCAN+U", "program": "dft", "energy_above_hull_meV_per_atom": 0, "magnetic_order": "antiferromagnetic"}, "notes_on_the_results": {"notes": ["The zone's boundary is listed only where a wave doubles the cell. The softest mode there has 73% of its kinetic energy on Ni and 27% on O, and moves the atoms mostly along a. Ni moves furthest.", "The spectrum has no gap wider than 6 cm⁻¹.", "The forces are those of its calculated antiferromagnetic order at 0 K."]}, "run_times": {"this_property": ["r²SCAN+U single point, 81 runs (spin-polarised): from 13 s (8 atoms, 768 k-points) to 1.9 min (32 atoms, 192 k-points) on 16 vCPUs (AMD EPYC), summing to 69 min.", "PBEsol+U single point, 6 runs (8 atoms, spin-polarised): from 3 s (60 k-points, light settings) to 12 s (432 k-points) on 4 vCPUs, summing to 45 s.", "PBEsol+U search for the lowest filling of the orbitals, 2 runs (8 atoms, 45 k-points, spin-polarised, light settings): 3 to 4 s each on 4 vCPUs (Intel Xeon).", "PBEsol+U relaxation (8 atoms, 240 k-points, spin-polarised, 6 steps): 22 s on 4 vCPUs (Intel Xeon Platinum 8488C).", "PBEsol+U single point with band energies, 3 runs (8 atoms, 432 k-points, spin-polarised): from 10 s (bands at 44 k-points) to 27 s (bands at 428 k-points) on 4 vCPUs, summing to 52 s.", "PBEsol+U DFPT permittivity and Born charges with their ground state (8 atoms, 432 k-points, 864-point k-mesh for the field's response in a reduced basis, 1,440-point k-mesh for the sum of the electric susceptibility, spin-polarised): 2.9 min on 16 vCPUs (AMD EPYC).", "phonopy, phonon spectrum and thermal properties from given force constants (4 atoms): 4 s on 4 vCPUs (Intel Xeon).", "phonopy, phonon density of states from given force constants (4 atoms): 3 s on 4 vCPUs (Intel Xeon).", "phonopy, phonon dispersion from given force constants (4 atoms): 3 s on 4 vCPUs (Intel Xeon).", "Together these used 19 vCPU-hours."]}}